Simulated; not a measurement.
{"formula": "La3AcRu", "space_group": "C2/m", "property": "Mössbauer parameters", "of": {"nucleus": "99Ru"}, "method": {"name": "r²SCAN", "program": "dft", "known_error": "In our tests its isomer shifts missed 11 measured ones by 0.06 mm/s on average, of a range of 1.9."}, "notes": ["The parameters are for atoms at rest. Velocities are for the γ ray of 89.4 keV. The coupling is eQVzz, for the excited level's tabulated quadrupole moment Q of +231 mb (Stone, IAEA, INDC(NDS)-0833, 2021).", "The isomer shift is against Ru metal, from the density at the nucleus by a straight line that is fitted to the measured shifts of 11 sites. Four of those are complex ions, which we calculated in salts of our own choice. We haven't compared this nucleus's calculated couplings with measured ones.", "The values leave out spin–orbit coupling."], "structure": {"cell": {"a": 12.664, "b": 8.852, "c": 8.86, "beta": 133.64}, "sites": [["La", "4i", 0.0355, 0, 0.3264], ["La", "8j", 0.2496, 0.2114, 0.2069], ["Ac", "4i", 0.4533, 0, 0.739], ["Ru", "4i", 0.2386, 0, 0.8624]], "relaxed_in": "r²SCAN", "starting_structure": "a guess, made by putting other elements into another crystal's structure, and relaxing or resizing it with learned potentials"}, "values": {"sites": {"Ru": {"isomer_shift_mm_per_s": 0.17, "quadrupole_coupling_mm_per_s": -1.58, "Vzz_1e21_V_per_m2": -20.4, "asymmetry": 0.24, "Vzz_axis": "at 79° to its shortest bond (to La)"}}}, "ground_state": {"method": "r²SCAN", "program": "dft", "energy_above_hull_meV_per_atom": 0, "magnetic_order": "none"}, "notes_on_the_results": {"notes": ["By Löwdin's projections, Ru's d orbitals hold 7.47 electrons, and dxy + dx²−y² − (dxz + dyz)/2 − dz² is −0.06, with z along the axis of Vzz. These counts move charge from anions to cations, so they compare only between sites with like neighbours, and to about 0.03 electron. A positive imbalance makes Vzz more positive, but uneven p orbitals, which aren't counted, often outweigh it."]}, "run_times": {"this_property": ["r²SCAN single point with electric field gradients, 2 runs (10 atoms): 37 s (500 k-points) and 4.0 min (1,210 k-points) on 16 vCPUs (Intel Xeon).", "r²SCAN single point (10 atoms, 256 k-points): 46 s on 16 vCPUs (Intel Xeon).", "Together these used 85 vCPU-minutes."]}}